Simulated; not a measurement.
{"formula": "Rb2NiO2", "space_group": "I4/mmm", "property": "relaxed structure and formation energy", "method": {"name": "r²SCAN+U (U = 2.4 eV on Ni)", "program": "dft", "known_error": "On oxides and halides with a U in our tests, it missed measured formation enthalpies by 0.03 eV per atom and volumes by 1% on average. Its competing phases and elements may have used one too. Put on one zero, their energies agreed within 0.13 meV per atom in nine of ten, but about one magnetic run in fifty ended in another state."}, "notes": ["A learned potential took the relaxation's first steps, and DFT finished it. No distortion of lower symmetry was looked for, except any that an order of spins or orbitals brings, so the crystal may be unstable against one.", "The hull is built from a list of measured and predicted phases of these elements, in the same method. Most of those were relaxed by a learned potential and then loosely by DFT, which in a few left the potential's cell as it was.", "The energies of the metals with a U, and of O₂, F₂ and Cl₂, each have a shift that is fitted to measured formation enthalpies.", "The formation energy is relative to bcc Rb, Ni's fitted energy and O₂'s fitted energy.", "Its gap is called direct or indirect in the zone of the magnetic cell, which is twice as large as the crystal's primitive cell and folds its bands.", "In our tests on oxides, the gap in r²SCAN with a U missed measured ones by 0.5 eV on average, and was about as often too wide as too narrow.", "r²SCAN+U can choose the wrong magnetic order, or give one to a crystal that really has none."], "caution": "Some of these results are doubtful; see the notes after them.", "values": {"formation_energy_eV_per_atom": -1.254, "energy_above_hull_meV_per_atom": 0, "band_gap_eV": 2.68, "gap_is_direct": false, "least_direct_gap_eV": 2.74, "density_g_per_cm3": 3.85, "volume_Å3_per_atom": 22.59, "magnetic_order": "antiferromagnetic", "kind_of_order_is_decided_in_this_method": true, "net_moment_μB_per_formula_unit": 0.0, "dimensions_of_bonding": 3, "is_polar": false, "nearest_neighbours_Å": {"Ni–O": 1.7, "Rb–O": 2.86}, "neighbours": {"Rb": "5 O (1 at 2.86 and 4 at 2.95 Å) [RbO₅ square pyramid]", "Ni": "2 O at 1.70 Å (180° apart)", "O": "1 Ni at 1.70 Å and 5 Rb (1 at 2.86 and 4 at 2.95 Å)"}, "shortest_distances_of_other_pairs_Å": {"Rb–Ni": 3.56, "Rb–Rb": 3.87}, "lowest_mixture_of_other_formulas": [{"formula": "Rb5NiO4", "space_group": "P2_1/c", "share_of_atoms": 0.5, "formation_energy_eV_per_atom": -1.239, "structure_is_by_analogy": true}, {"formula": "Rb3Ni2O4", "space_group": "P2_1/m", "share_of_atoms": 0.45, "formation_energy_eV_per_atom": -1.283, "structure_is_by_analogy": true}, {"formula": "Ni", "share_of_atoms": 0.05}], "energy_above_that_mixture_meV_per_atom": -57}, "measured": ["Measured at an unlisted temperature: a = 4.166 Å and c = 13.146 Å (Hoppe et al., Zeitschrift für anorganische und allgemeine Chemie 567, 69, 1988; COD 1540110). The relaxed volume is 1.0% smaller. In the measured cell, the relaxed fractional coordinates put every atom within 0.02 Å of its measured place.", "Measured: volume 22.82 Å³/atom (diffraction)."], "structure": {"cell": {"a": 4.142, "c": 13.169}, "sites": [["Rb", "4e", 0, 0, 0.3458], ["Ni", "2a", 0, 0, 0], ["O", "4e", 0, 0, 0.1287]], "relaxed_in": "r²SCAN+U (U = 2.4 eV on Ni)", "before_relaxation": {"source": "a measured one from the Crystallography Open Database", "space_group": "I4/mmm", "cell": {"a": 4.166, "c": 13.146}, "sites": [["Rb", "4e", 0, 0, 0.3451], ["Ni", "2a", 0, 0, 0], ["O", "4e", 0, 0, 0.1273]]}}, "notes_on_the_results": {"notes": ["Learned potentials relaxed some other structures of this formula and put them higher, and DFT didn't calculate them, so one may still be lower. The nearest is in space group Immm, and is estimated to lie about 50 meV per atom higher.", "The relaxed crystal is itself among the listed phases, one from the Materials Project, and the Materials Project or the COD lists a sample in its space group.", "The lowest calculated mixture of competing phases rests on the fitted energy of Ni, with which that metal's compounds are usually off by 0.1 eV for each of its atoms, and seldom by over 0.3. Alloys and other metal-rich compounds of Ni are left out in r²SCAN+U, and one of them might lower the mixture.", "Occupations of the d shells' natural orbitals, out of 1 for each spin, with U = 2.4 eV on Ni: Ni, majority 1.00 × 4, 0.87 and minority 0.99 × 2, 0.84, 0.32 × 2."]}, "run_times": {"relaxation_and_ground_state": ["r²SCAN+U single point, 9 runs (spin-polarised): from 2 s (5 atoms, 75 k-points, light settings) to 18 s (5 atoms, 400 k-points) on 4 vCPUs, summing to 78 s.", "r²SCAN+U relaxation (5 atoms, 72 k-points, spin-polarised, 5 steps): 20 s on 4 vCPUs (AMD EPYC 7R43).", "r²SCAN+U single point (5 atoms, 75 k-points, light settings): 10 s on 4 vCPUs (Intel Xeon).", "r²SCAN+U single point with band energies, 2 runs (10 atoms, 200 k-points, spin-polarised): 15 s (bands at 27 k-points) and 29 s (bands at 59 k-points) on 4 vCPUs.", "Together these used 10 vCPU-minutes."]}}